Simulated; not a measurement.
{"formula": "NpSiH", "space_group": "Cmcm", "property": "relaxed structure and formation energy", "method": {"name": "r²SCAN", "program": "dft", "known_error": "On compounds of Pa to Cm in our tests, with or without rVV10, it missed over 50 measured formation enthalpies by 0.07 to 0.08 eV per atom and 147 volumes by 2.2% on average."}, "notes": ["A learned potential took the relaxation's first steps, and DFT finished it. No distortion of lower symmetry was looked for, except any that an order of spins or orbitals brings, so the crystal may be unstable against one.", "The values with spin–orbit coupling rest on a further run, with no atom moved and the spins started along c. All the others leave it out. With Pa to Cm we haven't tested the coupling's effect on the formation energy against measurement, and it can differ much between functionals and between programs.", "The hull is built from a list of measured and predicted phases of these elements, in the same method. Most of those were relaxed by a learned potential and then loosely by DFT, which in a few left the potential's cell as it was.", "In our tests the cohesive energies of Th to Cm missed by up to 1 eV per atom.", "The states at the Fermi level are averaged over about 0.1 eV.", "The formation energy leaves out zero-point energy, which matters with so much hydrogen.", "The formation energy is relative to α-Np, diamond Si and H₂ molecules.", "Our list of phases has no other structure of this formula, so none was compared.", "A partly filled 5f shell has several states in r²SCAN, and a calculation can end in one that is up to 0.1 eV per atom above the lowest, with another gap and another ranking of the magnetic orders. In our tests, r²SCAN's volumes for metals with moments on uranium, plutonium or americium ran from 6% too small to 15% too large.", "The moments on neptunium are the spins alone, without the orbital moment, which opposes the spin and is usually as large or larger. The real moments on neptunium, and their order, may be quite different, and in many such metals they vanish.", "Neptunium has no stable isotope, so this crystal is radioactive.", "r²SCAN can give a metal moments that are too large, or that the real one lacks, and can choose the wrong order."], "caution": "Some of these results are doubtful; see the notes after them.", "structure": {"cell": {"a": 4.137, "b": 11.295, "c": 3.965}, "sites": [["Np", "4c", 0, 0.1511, 0.25], ["Si", "4c", 0, 0.4406, 0.25], ["H", "4c", 0, 0.7443, 0.25]], "relaxed_in": "r²SCAN", "before_relaxation": {"source": "a calculated one from the Alexandria database", "left_out_as_compressed": true, "compared_with": "the relaxed cell, which is over 3% larger"}}, "values": {"formation_energy_eV_per_atom": -0.671, "energy_above_hull_meV_per_atom": 0, "cohesive_energy_eV_per_atom": 4.46, "band_gap_eV": 0.0, "states_at_fermi_level_per_eV_per_atom": 0.22, "unenhanced_sommerfeld_coefficient_mJ_per_K2_per_mol_of_atoms": 0.52, "density_g_per_cm3": 9.54, "volume_Å3_per_atom": 15.44, "magnetic_order": "ferromagnetic", "kind_of_order_is_decided_in_this_method": false, "net_moment_μB_per_formula_unit": 3.97, "formation_energy_with_spin_orbit_eV_per_atom": -0.638, "band_gap_with_spin_orbit_eV": 0.0, "states_at_fermi_level_with_spin_orbit_per_eV_per_atom": 0.27, "dimensions_of_bonding": 3, "is_polar": false, "nearest_neighbours_Å": {"Np–H": 2.31, "Si–Si": 2.39}, "neighbours": {"Np": "4 H (2 at 2.31 and 2 at 2.32 Å), 7 Si (4 at 3.05, 2 at 3.15 and 1 at 3.27 Å) and 4 Np at 3.63 Å", "Si": "2 Si at 2.39 Å (112° apart) and 6 Np (4 at 3.05 and 2 at 3.15 Å) [1 more Np at 3.27 Å]", "H": "4 Np (2 at 2.31 and 2 at 2.32 Å) [HNp₄ tetrahedron, angles 103 to 126°]"}, "lowest_mixture_of_other_formulas": [{"formula": "NpH3", "space_group": "Pm-3n", "share_of_atoms": 0.444, "formation_energy_eV_per_atom": -0.632, "structure_is_by_analogy": true}, {"formula": "NpSi2", "space_group": "I4_1/amd", "share_of_atoms": 0.333, "formation_energy_eV_per_atom": -0.548, "structure_is_from": "the Materials Project"}, {"formula": "NpSi", "space_group": "Cmcm", "share_of_atoms": 0.222, "formation_energy_eV_per_atom": -0.6, "structure_is_from": "the Materials Project"}], "energy_above_that_mixture_meV_per_atom": -74}, "notes_on_the_results": {"notes": ["Through its 4 H, Np shares edges with 4 Np, and corners with 4 Np (Np–H–Np 118 to 126°). That count leaves out Si.", "The relaxed crystal is itself among the listed phases, one from Alexandria.", "The magnetic order is undecided, since the lowest states are too close to rank with confidence.", "Its electrons could fill whole bands, but these overlap the next by at least 0.85 eV. DFT can miss strong correlation in the 5f bands of neptunium, so the real states at the Fermi level may be quite different."]}, "run_times": {"relaxation_and_ground_state": ["The learned potential PET-OMat, first guess at the structure, which DFT may not use (6 atoms): 8 s on 4 vCPUs (AMD EPYC).", "r²SCAN single point, 12 runs (spin-polarised): from 19 s (6 atoms, 120 k-points) to 77 s (12 atoms, 50 k-points) on 4 vCPUs, summing to 8.0 min.", "r²SCAN single point, 10 runs (spin-polarised): from 14 s (12 atoms, 270 k-points, light settings) to 4.2 min (12 atoms, 576 k-points) on 16 vCPUs, summing to 12 min.", "r²SCAN relaxation, 10 runs (spin-polarised): from 19 s (6 atoms, 480 k-points, 7 steps) to 12 min (24 atoms, 288 k-points, 6 steps) on 16 vCPUs, summing to 42 min.", "r²SCAN single point with band energies (6 atoms, 1,152 k-points, bands at 369 k-points, spin-polarised): 37 s on 16 vCPUs (Intel Xeon).", "r²SCAN single point with density of states (6 atoms, 256 k-points, 2,048-point k-mesh for the density of states, spin-polarised): 20 s on 16 vCPUs (Intel Xeon).", "r²SCAN+SOC single point with density of states (6 atoms, 256 k-points, 2,048-point k-mesh for the density of states): 72 s on 16 vCPUs (Intel Xeon).", "Together these used 16 vCPU-hours."]}}